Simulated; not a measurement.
{"formula": "TmNiAl2", "space_group": "Cmcm", "property": "electric field gradients and quadrupole couplings", "method": {"name": "r²SCAN", "program": "our DFT code", "known_error": "In our tests on 74 crystals, 83 quadrupole couplings of various elements lay typically 10% from the measured ones, and within 25% four times in five, though small ones can be far off."}, "notes": ["The gradients are for atoms at rest. Vzz is the tensor's principal value of largest size. A coupling is the size of eQVzz/h, for the isotope's tabulated quadrupole moment Q (Stone, IAEA, INDC(NDS)-0833, 2021).", "The gradient at Ni is less sure than the known error says. In our repeats of gradients over 0.3 × 10²¹ V/m² that passed our other checks, our DFT code's and VASP's sizes differed by over a quarter at 17 of 48 sites of Ni and 12 of 44 of Ir, against 4% of all others.", "In our tests on five metals of lanthanides with 4f in the core, each relaxed in both codes, our DFT code's and VASP's gradients at atoms other than the lanthanide and Pt differed by up to a quarter, and small ones and their asymmetries by more.", "Any hyperfine field from the 4f moments of Tm is left out.", "The remaining notes are on the crystal's structure and ground state.", "Tm is calculated as trivalent, with its 4f electrons held in the core, so their moment and levels are left out. Its PAW file is pslibrary's, regenerated with an added f projector that was set by agreement with VASP."], "caution": "Some of these results are doubtful; see the notes after them.", "values": {"sites": {"Tm": {"Vzz_1e21_V_per_m2": null}, "Ni": {"Vzz_1e21_V_per_m2": 2.84, "asymmetry": 0.2, "isotope": "61Ni", "quadrupole_coupling_size_MHz": 11.1, "highest_NQR_line_MHz": 5.59}, "Al": {"Vzz_1e21_V_per_m2": 2.09, "asymmetry": 0.16, "Vzz_axis": "along b", "isotope": "27Al", "quadrupole_coupling_size_MHz": 7.41, "highest_NQR_line_MHz": 2.21}}}, "structure": {"cell": {"a": 4.018, "b": 9.963, "c": 6.811}, "sites": [["Tm", "4c", 0, 0.0621, 0.25], ["Ni", "4c", 0, 0.7852, 0.25], ["Al", "8f", 0, 0.3443, 0.0542]], "relaxed_in": "r²SCAN", "starting_structure": "a calculated one from the Materials Project"}, "ground_state": {"method": "r²SCAN", "program": "our DFT code", "energy_above_hull_meV_per_atom": 0, "magnetic_order_without_4f_moments": "none"}, "notes_on_the_results": {"notes": ["In 10²¹ V/m², Vzz comes out as −17.0 (asymmetry 0.78) at Tm. That isn't given as a value, since the 4f electrons are frozen as a round shell, which leaves out their own gradient.", "By Löwdin's projections, Al's p orbital along the axis of Vzz holds 0.75 electrons, and the two across it 0.84 each on average. These counts move charge from anions to cations, so they compare only between sites with like neighbours, and to about 0.03 electron. In our tests an imbalance of under 0.2 electron followed the gradient poorly.", "At Ni, a coarser mesh of k-points may change the gradient by up to a quarter, or by 0.04 × 10²¹ V/m² where it is small."]}, "run_times": {"this_property": ["Our DFT code, r²SCAN single point with electric field gradients, 2 runs (8 atoms): 13 s (1,344 k-points) and 14 s (2,880 k-points) on 16 vCPUs (Intel Xeon).", "Our DFT code, r²SCAN single point (8 atoms, 640 k-points): 19 s on 4 vCPUs (AMD EPYC).", "Together these used 8.5 vCPU-minutes."]}}